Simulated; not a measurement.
{"formula": "Zr2CuAl3", "space_group": "P6/mmm", "property": "relaxed structure and formation energy", "method": {"name": "r²SCAN", "program": "dft", "known_error": "On alloys and other crystals with few anions or none in our tests, it missed measured formation enthalpies by 0.05 eV per atom and volumes by 1.5% on average. Its competing phases and elements may have used any of our builds. Put on one zero, their energies agreed within 0.13 meV per atom in nine of ten, but about one magnetic run in fifty ended in another state."}, "notes": ["A learned potential took the relaxation's first steps, and DFT finished it. No distortion of lower symmetry was looked for, except any that an order of spins or orbitals brings, so the crystal may be unstable against one.", "The hull is built from a list of measured and predicted phases of these elements, in the same method. Most of those were relaxed by a learned potential and then loosely by DFT, which in a few left the potential's cell as it was.", "In our tests the cohesive energies of 22 transition metals missed by 0.4 eV per atom on average, and a compound carries its elements' errors in proportion.", "The states at the Fermi level are averaged over about 0.1 eV.", "A label such as Zr1 counts that element's sites, in the structure's order.", "The formation energy is relative to ω-Zr (lower in r²SCAN than its usual form), fcc Cu and fcc Al."], "values": {"formation_energy_eV_per_atom": -0.502, "energy_above_hull_meV_per_atom": 67, "cohesive_energy_eV_per_atom": 4.84, "band_gap_eV": 0.0, "states_at_fermi_level_per_eV_per_atom": 0.41, "unenhanced_sommerfeld_coefficient_mJ_per_K2_per_mol_of_atoms": 0.97, "density_g_per_cm3": 5.2, "volume_Å3_per_atom": 17.41, "magnetic_order": "none", "dimensions_of_bonding": 3, "is_polar": false, "nearest_neighbours_Å": {"Cu–Al": 2.42, "Zr–Al": 2.94}, "neighbours": {"Zr1": "12 Al at 3.03 Å and 2 Zr at 3.22 Å", "Zr2": "8 Al at 2.94 Å, 4 Cu at 2.97 Å and 2 Zr at 3.22 Å", "Cu": "3 Al at 2.42 Å and 6 Zr at 2.97 Å", "Al": "1 Cu at 2.42 Å, 2 Al at 2.57 Å and 6 Zr (4 at 2.94 and 2 at 3.03 Å)"}, "shortest_distances_of_other_pairs_Å": {"Cu–Cu": 3.22}, "lowest_mixture_of_other_formulas": [{"formula": "ZrAl2", "space_group": "P6_3/mmc", "share_of_atoms": 0.5, "formation_energy_eV_per_atom": -0.607, "structure_is_from": "the Materials Project"}, {"formula": "ZrCuAl", "space_group": "P-62m", "share_of_atoms": 0.5, "formation_energy_eV_per_atom": -0.475, "structure_is_from": "Alexandria"}], "energy_above_that_mixture_meV_per_atom": 38}, "structure": {"cell": {"a": 8.651, "c": 3.224}, "sites": [["Zr", "1a", 0, 0, 0], ["Zr", "3f", 0.5, 0, 0], ["Cu", "2d", "1/3", "2/3", 0.5], ["Al", "6m", 0.1715, 0.343, 0.5]], "relaxed_in": "r²SCAN", "before_relaxation": {"source": "a calculated one from the Alexandria database", "space_group": "P6/mmm", "cell": {"a": 8.727, "c": 3.21}, "sites": [["Zr", "1a", 0, 0, 0], ["Zr", "3f", 0.5, 0, 0], ["Cu", "2d", "1/3", "2/3", 0.5], ["Al", "6m", 0.1714, 0.3428, 0.5]]}}, "notes_on_the_results": {"notes": ["The crystal lies 67 meV per atom above another structure of this formula, one built by analogy with a form of Hf₂CuAl₃, in space group R-3m. That structure has a formation energy of −0.569 eV per atom and 16.9 Å³ per atom, and is listed with 6 atoms in its primitive cell. On its own mesh of k-points, that structure's gap is zero in r²SCAN.", "No lower state came from starting with parallel or opposed spins."]}, "run_times": {"relaxation_and_ground_state": ["The learned potential PET-MAD, first guess at the structure, which DFT may not use (12 atoms): 12 s on 4 vCPUs (AMD EPYC).", "r²SCAN single point, 10 runs (12 atoms): from 6 s (176 k-points, light settings) to 19 s (176 k-points, spin-polarised, light settings) on 4 vCPUs, summing to 2.1 min.", "r²SCAN single point, 3 runs (24 atoms, 96 k-points, spin-polarised, light settings): 15 to 20 s each on 16 vCPUs (Intel Xeon), summing to 52 s.", "r²SCAN relaxation, 2 runs (12 atoms, 4 steps): 13 s (540 k-points) and 19 s (300 k-points) on 16 vCPUs (Intel Xeon).", "r²SCAN single point with band energies (12 atoms, 300 k-points, bands at 118 k-points): 13 s on 16 vCPUs (Intel Xeon).", "Together these used 35 vCPU-minutes."]}}